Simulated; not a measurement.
{"formula": "BaCr10S16", "space_group": "P-1", "property": "surface energy and band edges", "of": {"face": "(0 1 1)", "terminations": ["Cr2S2, with 2 S at 0.16 Å beneath it as cut", "Ba, with Cr2S2 at 1.10 Å beneath it as cut"]}, "method": {"name": "r²SCAN on a slab", "program": "dft"}, "notes": ["The cut breaks 6.8 Ba–S (3.29 to 3.57 Å) and 5.4 Cr–S (2.42 to 2.44 Å) bonds per nm², for the two new faces together.", "The slab's two sides differ, so its energy and stress are their means, and any pair of numbers is in the order of the terminations.", "The slab is bare and stoichiometric. A learned potential (PET-OMat) chose its cut.", "The remaining notes are on the crystal's structure and ground state.", "r²SCAN can choose the wrong magnetic order, or give one to a crystal that really has none."], "caution": "Some of these results are doubtful; see the notes after them.", "structure": {"cell": {"a": 6.909, "b": 9.1, "c": 9.274, "alpha": 71.96, "beta": 68.11, "gamma": 79.05}, "sites": [["Ba", "1a", 0, 0, 0], ["Cr", "1b", 0, 0, 0.5], ["Cr", "1f", 0.5, 0, 0.5], ["Cr", "2i", 0.1604, 0.3161, 0.5208], ["Cr", "2i", 0.1836, 0.5863, 0.8383], ["Cr", "2i", 0.3161, 0.4087, 0.1622], ["Cr", "2i", 0.3405, 0.6829, 0.4775], ["S", "2i", 0.0406, 0.5226, 0.6581], ["S", "2i", 0.1297, 0.8296, 0.325], ["S", "2i", 0.1585, 0.335, 0.0121], ["S", "2i", 0.2104, 0.8479, 0.6554], ["S", "2i", 0.2892, 0.1521, 0.3458], ["S", "2i", 0.338, 0.662, 0.9891], ["S", "2i", 0.3692, 0.1705, 0.675], ["S", "2i", 0.46, 0.4778, 0.3417]], "relaxed_in": "r²SCAN", "starting_structure": "a calculated one from the Materials Project", "slab": {"atoms": 81, "thickness_A": 20.9, "surface_cell": {"a": 6.91, "b": 10.8, "gamma": 99.2}}}, "values": {"mean_surface_energy_J_per_m2": null, "ionisation_energy_eV": null, "electron_affinity_eV": null}, "ground_state": {"method": "r²SCAN", "program": "dft", "energy_above_hull_meV_per_atom": 0, "magnetic_order": "ferrimagnetic"}, "notes_on_the_results": {"notes": ["As cut, the slab has an electric field inside, from a polar cut or from charge that passes between its sides, and it wasn't relaxed. Another termination of this face needn't have one. Such a field tilts a slab's levels, and makes its energy depend on its thickness. So its figures are unreliable, and none is given as a value.", "The remaining notes are on the crystal's structure and ground state.", "Its opposed Cr moments are equal, as in an antiferromagnet, and it counts as ferrimagnetic only because no symmetry relates their sites.", "In its magnetic order, a distortion shifts atoms by up to 0.06 Å, which is averaged out in the structure that is given.", "Without a U, the gap in r²SCAN of a compound with moments on an open d shell can be several times too narrow."], "on_the_method": {"known_error": "None applies, since it gives no value."}}, "run_times": {"this_property": ["The learned potential PET-OMat, first guess at the structure, which DFT may not use (27 atoms): 10 s on 4 vCPUs (AMD EPYC).", "The learned potential PET-OMat, screening and relaxations of candidate slabs, 7 runs: from 10 s (at most 96 atoms) to 3.3 min (at most 200 atoms, 1 face) on 16 vCPUs, summing to 12 min.", "r²SCAN single point, 26 runs (spin-polarised): from 20 s (27 atoms, 3×3×3 k-mesh) to 13 min (27 atoms, 480 k-points) on 16 vCPUs, summing to 91 min.", "r²SCAN single point, 2 runs (243 atoms, 3 k-points, spin-polarised, cell with vacuum): 7.2 to 7.3 min each on 32 vCPUs (AMD EPYC).", "r²SCAN single point, out of memory, 2 runs (243 atoms, 16 k-points, spin-polarised, cell with vacuum): 24 to 25 s each on 16 vCPUs (AMD EPYC).", "r²SCAN relaxation in a fixed cell, 2 runs (spin-polarised, cell with vacuum, 5 steps): 62 s (54 atoms, 6 k-points) and 3.2 min (81 atoms, 12 k-points) on 16 vCPUs (AMD EPYC).", "r²SCAN single point with band energies, 2 runs (spin-polarised): 18 s (27 atoms, 18 k-points, bands at 1 k-point) and 4.9 min (81 atoms, 20 k-points, bands at 17 k-points, cell with vacuum) on 16 vCPUs (AMD EPYC).", "HSE06 single point with band energies (27 atoms, 18 k-points, bands at 5 k-points, spin-polarised): 71 s on 32 vCPUs (AMD EPYC).", "HSE06 single point (54 atoms, 6 k-points, spin-polarised, cell with vacuum): 7.2 min on 16 vCPUs (AMD EPYC).", "Together these used 40 vCPU-hours.", "These runs were for 9 cuts of its faces together."]}}